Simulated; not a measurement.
{"formula": "Li2CaNiH8", "space_group": "P-3m1", "property": "spin–orbit splittings at the band edges", "method": {"name": "r²SCAN with spin–orbit coupling", "program": "dft", "known_error": "In our tests on 11 semiconductors with no atom heavier than tellurium, r²SCAN's split-off energies were typically 5% under the measured ones (in Carrier and Wei, arXiv:cond-mat/0403409), while its gaps are usually too narrow, and its spin splittings have had only one test against measurement (Sakano et al., arXiv:1205.3005)."}, "notes": ["The bands, and so the gap, were made self-consistent with spin–orbit coupling, with no atom moved.", "The crystal has an inversion, which with time reversal keeps every level twofold, so no band's spins are split."], "caution": "The crystal's structure or ground state is in some doubt; see the notes after the results.", "structure": {"cell": {"a": 4.299, "c": 6.319}, "sites": [["Li", "2d", "1/3", "2/3", 0.366], ["Ca", "1a", 0, 0, 0], ["Ni", "1b", 0, 0, 0.5], ["H", "2d", "1/3", "2/3", 0.0778], ["H", "6i", 0.1605, 0.8395, 0.6379]], "relaxed_in": "r²SCAN", "starting_structure": "a calculated one from the Alexandria database"}, "values": {"r²SCAN_gap_without_the_coupling_eV": 0.13, "r²SCAN_gap_with_the_coupling_eV": 0.13, "valence_top_at": "Γ", "conduction_bottom_at": "M", "valence_spin_splitting_meV": 0, "valence_spin_splitting_coefficient_α_eV_Å": 0, "conduction_spin_splitting_meV": 0, "conduction_spin_splitting_coefficient_α_eV_Å": 0}, "ground_state": {"method": "r²SCAN", "program": "dft", "energy_above_hull_meV_per_atom": 50, "magnetic_order": "none"}, "notes_on_the_results": {"notes": ["Without the coupling, neither edge is a threefold level that lies clear of the other bands, so no split-off energy is given.", "The remaining notes are on the crystal's structure and ground state.", "In r²SCAN, a gap as narrow as this crystal's is often half the real one, or less."]}, "run_times": {"this_property": ["r²SCAN+SOC single point with band energies (12 atoms, 240 k-points, with a search for the band edges over many further k-points): 7 s on 16 vCPUs (Intel Xeon)."]}}